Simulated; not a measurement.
{"material": "Ru(0001) on Pd-ended PdCoO₂(0001) (delafossite structure)", "family": "metal films on metallic oxides", "design": {"metal": "Ru(0001)", "substrate": "PdCoO2(0001):Pd"}, "interface": "Ru(0001) on Pd-ended PdCoO₂(0001) (delafossite structure)", "metal_structure": "hcp", "model": "A clean film on a clean face, at 0 K. It is strained to a common cell with at least six of its atoms to a layer, and never to a smaller one or a multiple of that, even where the two lattices match, so it usually meets the face at many different sites. The work of adhesion is the work to part them, or twice the metal's surface energy if that is less. The contact angle follows from it by the Young–Dupré equation.", "method": "r²SCAN+rVV10 with PAW at 450 eV, in the DFT code. The learned potential PET-MAD searched for the face's reconstruction and the film's placing, and DFT relaxed the lowest that it found, with the ceramic's lower half held and the film's outer layers rigid. There is no dipole correction. Each material's crystal and surface energy, and an insulator's band edges, were calculated once beforehand, and aren't among this design's timed runs.", "check_against_measurements": {"summary": "No measurement of wetting was found for these crystals, so the values are unchecked. On insulating oxides and halides, the same method's changes were 0.73 J/m² off, against 0.84 for predicting none.", "properties": {}}, "warnings": ["This face's ending names its highest atoms, or an ionic crystal's highest cation, which needn't make up its whole outer plane."], "caution": "Some of these results are doubtful; see the notes after them.", "work_of_adhesion_J_per_m2": 4.91, "work_to_part_J_per_m2": 4.91, "work_to_part_before_sides_relax_J_per_m2": 5.07, "work_to_part_by_PET_MAD_J_per_m2": 4.24, "contact_angle_degrees": 59, "metal_surface_energy_J_per_m2": 3.24, "ceramic_surface_energy_mean_of_both_faces_J_per_m2": 2.5, "first_layer_above_highest_ceramic_atom_angstrom": 2.25, "first_layer_to_nearest_ceramic_atom": {"Ru–Pd": {"least_angstrom": 2.4, "mean_angstrom": 2.54}, "Ru–O": {"least_angstrom": 4.48, "mean_angstrom": 4.5}, "Ru–Co": {"least_angstrom": 5.31, "mean_angstrom": 5.45}}, "in_the_top_angstrom_of_a_cell_of_the_bare_face": "1 Pd", "area_angstrom2": 48.0, "film_principal_strains": [0.0438, 0.0438], "angle_as_laid_between_film_shortest_in_plane_bond_and_face_shortest_repeat_degrees": 21.8, "k_mesh": [4, 4, 1], "crystals": ["PdCoO₂ is indexed in R-3m, with a = 2.814 Å, c = 17.721 Å, as DFT relaxed it. It started from the Materials Project's entry mp-18919, which PET-MAD relaxed first."], "structure_relaxed_by_PET_MAD": {"cell_angstrom": [[-7.034, 2.437, 0.0], [-5.627, -4.873, 0.0], [0.0, 0.0, 29.426]], "elements": ["Pd", "Pd", "Pd", "Pd", "Pd", "Pd", "Pd", "O", "O", "O", "O", "O", "O", "O", "Co", "Co", "Co", "Co", "Co", "Co", "Co", "O", "O", "O", "O", "O", "O", "O", "Pd", "Pd", "Pd", "Pd", "Pd", "Pd", "Pd", "O", "O", "O", "O", "O", "O", "O", "Co", "Co", "Co", "Co", "Co", "Co", "Co", "O", "O", "O", "O", "O", "O", "O", "Ru", "Ru", "Ru", "Ru", "Ru", "Ru", "Ru", "Ru", "Ru", "Ru", "Ru", "Ru", "Ru", "Ru", "Ru", "Ru", "Ru", "Ru", "Ru", "Ru", "Ru", "Ru", "Ru", "Ru", "Ru", "Ru", "Ru", "Ru"], "positions_angstrom": [[-8.358, -3.265, 15.392], [-7.036, -0.706, 15.402], [-5.675, -3.184, 15.389], [-4.217, -0.799, 15.314], [-9.901, -0.84, 15.407], [-1.428, -0.864, 15.381], [-5.537, 1.661, 15.378], [-8.428, -3.248, 13.276], [-7.033, -0.791, 13.279], [-5.631, -3.24, 13.274], [-4.221, -0.805, 13.236], [-9.857, -0.811, 13.28], [-1.407, -0.81, 13.272], [-5.621, 1.635, 13.27], [-9.846, -2.431, 12.319], [-8.445, 0.006, 12.32], [-7.034, -2.427, 12.32], [-5.629, 0.01, 12.309], [-4.223, -2.433, 12.31], [-2.811, 0.006, 12.308], [-7.035, 2.444, 12.321], [-4.217, 0.821, 11.352], [-8.44, -1.618, 11.359], [-7.029, -4.051, 11.357], [-5.63, -1.617, 11.353], [-11.254, -1.625, 11.357], [-2.814, -1.622, 11.353], [-7.041, 0.822, 11.357], [-4.22, 0.812, 9.357], [-8.441, -1.624, 9.357], [-7.034, -4.061, 9.357], [-5.627, -1.624, 9.357], [-11.255, -1.624, 9.357], [-2.814, -1.624, 9.357], [-7.034, 0.812, 9.357], [-4.215, 0.807, 7.378], [-8.435, -1.63, 7.378], [-7.028, -4.067, 7.378], [-5.622, -1.63, 7.378], [-11.249, -1.63, 7.378], [-2.808, -1.63, 7.378], [-7.028, 0.807, 7.378], [-8.434, -3.255, 6.389], [-7.027, -0.819, 6.389], [-5.62, -3.255, 6.389], [-4.214, -0.819, 6.389], [-9.841, -0.819, 6.389], [-1.4, -0.819, 6.389], [-5.62, 1.618, 6.389], [-9.841, -2.443, 5.5], [-8.434, -0.006, 5.5], [-7.027, -2.443, 5.5], [-5.62, -0.006, 5.5], [-4.213, -2.443, 5.5], [-2.807, -0.006, 5.5], [-7.027, 2.43, 5.5], [-19.092, -1.459, 17.65], [-14.53, -4.868, 17.616], [-16.822, -3.199, 17.722], [-17.204, -6.028, 17.648], [-19.399, -4.349, 17.627], [-14.16, -2.098, 17.634], [-22.161, -5.254, 17.616], [-12.599, -2.386, 19.69], [-15.174, -3.424, 19.676], [-17.442, -1.662, 19.678], [-17.832, -4.501, 19.683], [-20.04, -2.767, 19.694], [-20.468, -5.502, 19.686], [-15.581, -6.197, 19.693], [-19.028, -1.457, 21.798], [-14.606, -4.938, 21.798], [-16.817, -3.197, 21.798], [-17.219, -5.982, 21.798], [-19.429, -4.242, 21.798], [-14.204, -2.153, 21.798], [-22.042, -5.286, 21.798], [-12.596, -2.385, 23.926], [-15.209, -3.429, 23.926], [-17.42, -1.689, 23.926], [-17.822, -4.474, 23.926], [-20.032, -2.733, 23.926], [-20.434, -5.518, 23.926], [-15.611, -6.214, 23.926]]}, "structure_relaxed_by_DFT": {"cell_angstrom": [[-7.034, 2.437, 0.0], [-5.627, -4.873, 0.0], [0.0, 0.0, 29.426]], "elements": ["Pd", "Pd", "Pd", "Pd", "Pd", "Pd", "Pd", "O", "O", "O", "O", "O", "O", "O", "Co", "Co", "Co", "Co", "Co", "Co", "Co", "O", "O", "O", "O", "O", "O", "O", "Pd", "Pd", "Pd", "Pd", "Pd", "Pd", "Pd", "O", "O", "O", "O", "O", "O", "O", "Co", "Co", "Co", "Co", "Co", "Co", "Co", "O", "O", "O", "O", "O", "O", "O", "Ru", "Ru", "Ru", "Ru", "Ru", "Ru", "Ru", "Ru", "Ru", "Ru", "Ru", "Ru", "Ru", "Ru", "Ru", "Ru", "Ru", "Ru", "Ru", "Ru", "Ru", "Ru", "Ru", "Ru", "Ru", "Ru", "Ru", "Ru"], "positions_angstrom": [[-8.349, -3.268, 15.392], [-7.048, -0.703, 15.401], [-5.67, -3.182, 15.372], [-4.224, -0.8, 15.342], [-9.907, -0.851, 15.403], [-1.446, -0.87, 15.363], [-5.53, 1.65, 15.365], [-8.43, -3.249, 13.283], [-7.034, -0.792, 13.285], [-5.626, -3.242, 13.273], [-4.223, -0.806, 13.236], [-9.86, -0.812, 13.287], [-1.411, -0.805, 13.271], [-5.628, 1.629, 13.27], [-9.847, -2.432, 12.32], [-8.444, 0.005, 12.32], [-7.034, -2.428, 12.32], [-5.628, 0.007, 12.305], [-4.222, -2.431, 12.306], [-2.815, 0.006, 12.305], [-7.035, 2.443, 12.316], [-4.22, 0.822, 11.346], [-8.442, -1.618, 11.357], [-7.03, -4.049, 11.353], [-5.632, -1.619, 11.347], [-11.253, -1.626, 11.353], [-2.813, -1.622, 11.347], [-7.044, 0.819, 11.352], [-4.22, 0.812, 9.357], [-8.441, -1.624, 9.357], [-7.034, -4.061, 9.357], [-5.627, -1.624, 9.357], [-11.255, -1.624, 9.357], [-2.814, -1.624, 9.357], [-7.034, 0.812, 9.357], [-4.215, 0.807, 7.378], [-8.435, -1.63, 7.378], [-7.028, -4.067, 7.378], [-5.622, -1.63, 7.378], [-11.249, -1.63, 7.378], [-2.808, -1.63, 7.378], [-7.028, 0.807, 7.378], [-8.434, -3.255, 6.389], [-7.027, -0.819, 6.389], [-5.62, -3.255, 6.389], [-4.214, -0.819, 6.389], [-9.841, -0.819, 6.389], [-1.4, -0.819, 6.389], [-5.62, 1.618, 6.389], [-9.841, -2.443, 5.5], [-8.434, -0.006, 5.5], [-7.027, -2.443, 5.5], [-5.62, -0.006, 5.5], [-4.213, -2.443, 5.5], [-2.807, -0.006, 5.5], [-7.027, 2.43, 5.5], [-19.085, -1.428, 17.665], [-14.543, -4.844, 17.608], [-16.827, -3.212, 17.74], [-17.242, -6.038, 17.661], [-19.374, -4.366, 17.62], [-14.138, -2.131, 17.642], [-22.197, -5.282, 17.61], [-12.606, -2.394, 19.705], [-15.183, -3.431, 19.682], [-17.444, -1.679, 19.684], [-17.834, -4.509, 19.69], [-20.051, -2.767, 19.678], [-20.457, -5.512, 19.671], [-15.592, -6.215, 19.677], [-19.033, -1.463, 21.74], [-14.611, -4.944, 21.74], [-16.822, -3.203, 21.74], [-17.224, -5.988, 21.74], [-19.435, -4.248, 21.74], [-14.21, -2.159, 21.74], [-22.048, -5.292, 21.74], [-12.602, -2.391, 23.868], [-15.214, -3.435, 23.868], [-17.425, -1.695, 23.868], [-17.827, -4.48, 23.868], [-20.038, -2.739, 23.868], [-20.44, -5.524, 23.868], [-15.616, -6.22, 23.868]]}, "notes_on_the_results": {"known_limit": "The work to part is the strained film's, while the metal's surface energy is the unstrained one. The contact angle, the cap on the work of adhesion and any interface energy therefore mix the two, and may be biased where the strain changes the film's area by over 5%, as it does in this cell. The size of that bias wasn't calculated. There is no Hubbard U, and no spin unless the metal is a magnet, so the oxide's metal ions at the cut face may be poorly described. "}, "run_times": ["search of a film's placings with PET-MAD (84 atoms): 32 s on 16 vCPUs (AMD EPYC).", "r²SCAN+rVV10 relaxation of a slab, 5 runs (28 to 84 atoms): 44 to 351 s each on 16 vCPUs (AMD EPYC, Intel Xeon)."]}